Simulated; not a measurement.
{"series": "Sc on Sn's site in different crystals", "what_changes": "the host, in order of its band gap", "about": "These values are gathered from the members' own records, and the series may have further members that aren't given here. A pair of members is compared in the methods that have both. The methods disagree on it if two put it in opposite orders, each by more than any stated margin, and it's otherwise too close to tell if one is within that margin. Signs are counted likewise. A percentage is null where the mean size is within the margin. Agreement between methods doesn't show that they're right.", "quantities": [{"quantity": "the donor level, at which it stops being positive, in eV below the conduction-band bottom", "methods_and_checks": ["Each member is one guest atom in a supercell at one k-point, corrected for the cell's size, and usually by a larger cell in r²SCAN, which in narrow gaps has four. With VASP its structures were searched for in PBEsol and relaxed in r²SCAN, with rVV10 where that is named. The hybrids HSE06 and DD-RSH-CAM, in our DFT code, start mainly from those and from each other's, and r²SCAN's levels are set against HSE06's band edges, so the three aren't independent. Spin–orbit coupling is left out. Where an element has several sites, members may be on different ones. A value that isn't settled is left out, and the members' own records have further doubts. On 104 measured levels r²SCAN was 14% of the gap off on average, which passed our mark. It missed on 3d metals on a site and in Ge. On 105 measured levels HSE06 was 13% of the gap off on average, which passed our mark. It missed on 3d metals on a site, on interstitials and in Ge. On 98 measured levels DD-RSH-CAM was 16% of the gap off on average, which passed our mark. It missed on 3d metals on a site, on interstitials, in Ge, on single acceptors, on interstitial hydrogen and on 3d metals. The tests of the method as it's run here weren't blind: the calculation, and our rules for which values count, were refined after results on those cases had been seen, though nothing was fitted to them. In earlier blind tests against measurement, all three passed our mark on hydrogen and missed it on single donors, and r²SCAN passed it on 3d metals and missed it on single acceptors. A level in the gap is never negative, so the tally of signs says nothing here."], "members": [{"member": "SnO (P4/nmm)", "note": "A hydrogen-like model gives it in each method.", "r²SCAN+rVV10": 0.01, "HSE06": 0.01, "DD-RSH-CAM": 0.01}, {"member": "SnO2 (P4_2/mnm)", "note": "None is counted, though there may be one, in r²SCAN. In DD-RSH-CAM a state came from a start with a further trapped hole, which r²SCAN wasn't given.", "HSE06": 2.5, "DD-RSH-CAM": 2.61}, {"member": "Zn2SnO4 (P4_122)", "note": "It is (+1/−1) in HSE06 and DD-RSH-CAM. It isn't settled in r²SCAN.", "HSE06": 2.41, "DD-RSH-CAM": 2.77}], "agreement": {"margin": 0.05, "all methods": {"on_each_member's_sign": {"agree": 2, "disagree": 0, "too_close_to_tell": 1}, "on_each_pair's_order": {"agree": 2, "disagree": 1}}, "DD-RSH-CAM against HSE06": {"on_each_member's_sign": {"agree": 2, "disagree": 0, "too_close_to_tell": 1}, "on_each_pair's_order": {"agree": 2, "disagree": 1}, "mean_difference": 0.157, "mean_absolute_difference_as_percent_of_the_mean_size": 9.6, "mean_absolute_difference_in_changes_between_members_as_percent_of_their_mean_size": 14.5}}}, {"quantity": "the acceptor level, at which it turns negative, in eV above the valence-band top", "methods_and_checks": ["Each member is one guest atom in a supercell at one k-point, corrected for the cell's size, and usually by a larger cell in r²SCAN, which in narrow gaps has four. With VASP its structures were searched for in PBEsol and relaxed in r²SCAN, with rVV10 where that is named. The hybrids HSE06 and DD-RSH-CAM, in our DFT code, start mainly from those and from each other's, and r²SCAN's levels are set against HSE06's band edges, so the three aren't independent. Spin–orbit coupling is left out. Where an element has several sites, members may be on different ones. A value that isn't settled is left out, and the members' own records have further doubts. On 104 measured levels r²SCAN was 14% of the gap off on average, which passed our mark. It missed on 3d metals on a site and in Ge. On 105 measured levels HSE06 was 13% of the gap off on average, which passed our mark. It missed on 3d metals on a site, on interstitials and in Ge. On 98 measured levels DD-RSH-CAM was 16% of the gap off on average, which passed our mark. It missed on 3d metals on a site, on interstitials, in Ge, on single acceptors, on interstitial hydrogen and on 3d metals. The tests of the method as it's run here weren't blind: the calculation, and our rules for which values count, were refined after results on those cases had been seen, though nothing was fitted to them. In earlier blind tests against measurement, all three passed our mark on hydrogen and missed it on single donors, and r²SCAN passed it on 3d metals and missed it on single acceptors. A level in the gap is never negative, so the tally of signs says nothing here."], "members": [{"member": "SnO (P4/nmm)", "note": "None is counted, though there may be one, in each method."}, {"member": "SnO2 (P4_2/mnm)", "note": "It rests on a trapped carrier's orbital in r²SCAN. In DD-RSH-CAM a state came from a start with a further trapped hole, which r²SCAN wasn't given.", "r²SCAN": 0.86, "HSE06": 0.57, "DD-RSH-CAM": 1.81}, {"member": "Zn2SnO4 (P4_122)", "note": "It is (+1/−1) in HSE06 and DD-RSH-CAM. It rests on a trapped carrier's orbital in r²SCAN.", "r²SCAN": 0.94, "HSE06": 0.91, "DD-RSH-CAM": 2.0}], "agreement": {"margin": 0.05, "all methods": {"on_each_member's_sign": {"agree": 2, "disagree": 0}, "on_each_pair's_order": {"agree": 1, "disagree": 0}}, "HSE06 against r²SCAN": {"on_each_member's_sign": {"agree": 2, "disagree": 0}, "on_each_pair's_order": {"agree": 1, "disagree": 0}, "mean_difference": -0.16, "mean_absolute_difference_as_percent_of_the_mean_size": 17.8, "mean_absolute_difference_in_changes_between_members_as_percent_of_their_mean_size": 325.0}, "DD-RSH-CAM against r²SCAN": {"on_each_member's_sign": {"agree": 2, "disagree": 0}, "on_each_pair's_order": {"agree": 1, "disagree": 0}, "mean_difference": 1.01, "mean_absolute_difference_as_percent_of_the_mean_size": 111.7, "mean_absolute_difference_in_changes_between_members_as_percent_of_their_mean_size": 137.5}}}, {"quantity": "formation energy from the elements at 0 K, with the Fermi level in mid-gap, in eV", "methods_and_checks": ["The guest comes from its element at 0 K, and any atom that it replaces returns to its own, so no compound limits their chemical potentials. The Fermi level is in the middle of HSE06's gap, and each method has its own lowest charge there. The elements have r²SCAN's structures and magnetic orders in each method, but for weak moments and moves worth under 0.05 eV, and any change that r²SCAN found in a larger supercell is added in each. Unless it's noted otherwise, the r²SCAN and rev-vdW-DF2 values are VASP's, shifted by our DFT code's difference from it on single points in r²SCAN. The HSE06 value comes from the same code and supercells as its levels, with no dispersion forces. The rev-vdW-DF2 value comes from single points in VASP on r²SCAN's structures and spins, at each charge within 0.5 eV of the lowest in r²SCAN. HSE06's and rev-vdW-DF2's formation energies haven't been checked against measurements."], "members": [{"member": "SnO (P4/nmm)", "note": "HSE06's value rests on elemental Sc, and a hybrid is poorly suited to a metal with partly filled d bands.", "r²SCAN+rVV10": -3.54, "HSE06": -3.76, "rev-vdW-DF2": -3.17}, {"member": "SnO2 (P4_2/mnm)", "note": "HSE06's value rests on elemental Sc, and a hybrid is poorly suited to a metal with partly filled d bands. In DD-RSH-CAM a state came from a start with a further trapped hole, which r²SCAN wasn't given.", "r²SCAN": -3.08, "HSE06": -3.35, "rev-vdW-DF2": -3.08}, {"member": "Zn2SnO4 (P4_122)", "note": "HSE06's value rests on elemental Sc, and a hybrid is poorly suited to a metal with partly filled d bands.", "r²SCAN": -3.29, "HSE06": -3.47, "rev-vdW-DF2": -3.23}], "agreement": {"margin": 0.1, "all methods": {"on_each_member's_sign": {"agree": 3, "disagree": 0}, "on_each_pair's_order": {"agree": 1, "disagree": 0, "too_close_to_tell": 2}}, "rev-vdW-DF2 against HSE06": {"on_each_member's_sign": {"agree": 3, "disagree": 0}, "on_each_pair's_order": {"agree": 1, "disagree": 0, "too_close_to_tell": 2}, "mean_difference": 0.367, "mean_absolute_difference_as_percent_of_the_mean_size": 10.4, "mean_absolute_difference_in_changes_between_members_as_percent_of_their_mean_size": 85.4}, "r²SCAN against HSE06": {"on_each_member's_sign": {"agree": 2, "disagree": 0}, "on_each_pair's_order": {"agree": 1, "disagree": 0}, "mean_difference": 0.225, "mean_absolute_difference_as_percent_of_the_mean_size": 6.6, "mean_absolute_difference_in_changes_between_members_as_percent_of_their_mean_size": 75.0}}}]}